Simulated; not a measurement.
{"formula": "AcTiAsO2", "space_group": "Cmcm", "property": "phonon spectrum", "method": {"name": "harmonic phonons by finite displacements in r²SCAN", "program": "The DFT code for the forces and phonopy 4.13 for the interpolation, with our own scripts for the force constants and sums", "known_error": "In our tests on crystals that r²SCAN makes metals without moments, the entropy at 298 K was typically 2% from the measured one and at worst 13% too low (13 crystals), the highest optical frequency at Γ, without any longitudinal shift, typically 4% and at worst 14% (14), and the zone's boundary wasn't tested."}, "notes": ["The force constants are from frozen waves at 6 distinct wavevectors, on a superlattice that is at least 7 Å across.", "The electrons are smeared by 0.15 eV, which weakens any anomaly that comes from the Fermi surface.", "On a superlattice under 10 Å across the displacements may be off by 5% or more, since it has few of the long waves on which they rest.", "The sums over the modes are given whether or not the crystal survives to each temperature, and leave out anharmonicity, thermal expansion and the electrons' part.", "The k-points can move a metal's low modes far: in our tests a denser mesh raised one by half in one metal, and made a large imaginary one real in another.", "An instability that the Fermi surface causes between the calculated wavevectors could be missed, as could a weak one to a uniform strain.", "The Debye temperature is that of a Debye spectrum with the same mean frequency, and can lie far from the usual one, which rests on the sound waves.", "The dispersion's lines are in the reciprocal axes of the conventional cell, and run from Γ up to the wave that doubles the primitive cell. A point with * is interpolated, which is least sure for the lowest branches, and can make a real mode imaginary. On a superlattice under 10 Å across, a low mode with * can be off by half or more, as one was in our test of HfVGe.", "Wavevectors q are in the reciprocal axes of the conventional cell. After ≡ comes the shortest equivalent one.", "The vibrations are calculated without spin–orbit coupling, which can shift them with such heavy atoms."], "caution": "Some of these results are doubtful; see the notes after them.", "structure": {"cell": {"a": 3.886, "b": 11.998, "c": 7.273}, "sites": [["Ac", "4c", 0, 0.274, 0.25], ["Ti", "4a", 0, 0, 0], ["As", "4c", 0, 0.5437, 0.25], ["O", "8f", 0, 0.1544, 0.5483]], "relaxed_in": "r²SCAN", "starting_structure": "a calculated one from the Alexandria database"}, "values": {"has_imaginary_modes": false, "highest_frequency_cm-1": 661, "optical_frequencies_at_gamma_cm-1": [62, 90, 92, 97, 101, 140, 154, 156, 160, 161, 167, 186, 223, 224, 245, 278, 279, 280, 312, 321, 336, 364, 382, 454, 530, 564, 634], "frequencies_at_zone_boundary_cm-1": {"q = (0, 0, 1/2)": [52, 52, 63, 63, 81, 81, 102, 102, 144, 144, 147, 147, 154, 154, 215, 215, 232, 232, 277, 277, 328, 328, 330, 330, 380, 380, 489, 489, 605, 605], "q = (1, 0, 1/2) ≡ (0, 1, 1/2)": [61, 61, 80, 80, 84, 84, 106, 106, 141, 141, 148, 148, 150, 150, 215, 215, 238, 238, 296, 296, 316, 316, 316, 316, 367, 367, 547, 547, 609, 609], "q = (1, 0, 0) ≡ (0, 1, 0)": [62, 66, 68, 75, 78, 96, 98, 107, 133, 148, 148, 163, 164, 166, 182, 220, 238, 254, 291, 297, 297, 304, 304, 325, 367, 402, 520, 537, 627, 654], "q = (1/2, 1/2, 0)": [82, 86, 98, 99, 105, 114, 121, 139, 145, 150, 151, 152, 152, 167, 196, 208, 215, 235, 284, 295, 306, 314, 315, 326, 384, 397, 496, 527, 561, 562], "q = (1/2, 1/2, 1/2)": [85, 85, 91, 91, 133, 133, 138, 138, 149, 149, 152, 152, 172, 172, 177, 177, 227, 227, 291, 291, 302, 302, 344, 344, 369, 369, 511, 511, 563, 563]}, "dispersion_cm-1": {"(ζ, 0, 0)": {"ζ = 0": [0, 0, 0, 62, 90, 92, 97, 101, 140, 154, 156, 160, 161, 167, 186, 223, 224, 245, 278, 279, 280, 312, 321, 336, 364, 382, 454, 530, 564, 634], "ζ = 1/2*": [84, 88, 89, 101, 109, 113, 120, 139, 143, 150, 152, 152, 154, 167, 195, 208, 216, 238, 284, 294, 306, 309, 315, 332, 379, 400, 495, 524, 562, 564], "ζ = 1": [62, 66, 68, 75, 78, 96, 98, 107, 133, 148, 148, 163, 164, 166, 182, 220, 238, 254, 291, 297, 297, 304, 304, 325, 367, 402, 520, 537, 627, 654]}, "(0, ζ, 0)": {"ζ = 0": [0, 0, 0, 62, 90, 92, 97, 101, 140, 154, 156, 160, 161, 167, 186, 223, 224, 245, 278, 279, 280, 312, 321, 336, 364, 382, 454, 530, 564, 634], "ζ = 1/2*": [40, 42, 62, 84, 85, 91, 96, 100, 124, 152, 158, 162, 162, 166, 184, 224, 232, 251, 284, 285, 287, 309, 316, 332, 364, 398, 480, 558, 561, 656], "ζ = 1": [62, 66, 68, 75, 78, 96, 98, 107, 133, 148, 148, 163, 164, 166, 182, 220, 238, 254, 291, 297, 297, 304, 304, 325, 367, 402, 520, 537, 627, 654]}, "(0, 0, ζ)": {"ζ = 0": [0, 0, 0, 62, 90, 92, 97, 101, 140, 154, 156, 160, 161, 167, 186, 223, 224, 245, 278, 279, 280, 312, 321, 336, 364, 382, 454, 530, 564, 634], "ζ = 1/4*": [34, 34, 53, 58, 84, 86, 96, 113, 129, 151, 153, 155, 159, 175, 185, 224, 226, 240, 277, 278, 305, 321, 324, 335, 369, 384, 463, 517, 580, 626], "ζ = 1/2": [52, 52, 63, 63, 81, 81, 102, 102, 144, 144, 147, 147, 154, 154, 215, 215, 232, 232, 277, 277, 328, 328, 330, 330, 380, 380, 489, 489, 605, 605]}}, "density_of_states": {"bin_width_cm-1": 40, "percent_of_modes": [0, 6, 16, 18, 11, 8, 2, 14, 6, 6, 0, 1, 4, 3, 5, 2, 0]}, "mean_frequency_cm-1": 245, "mean_frequency_by_element_cm-1": {"Ac": 105, "Ti": 209, "As": 160, "O": 375}, "debye_temperature_of_the_mean_frequency_K": 470, "widest_gap_cm-1": 50, "branch_groups": [{"branches": 18, "range_cm-1": [0, 254], "kinetic_energy_percent": {"Ac": 33, "As": 32, "Ti": 28}}, {"branches": 8, "range_cm-1": [277, 404], "kinetic_energy_percent": {"O": 95}}, {"branches": 4, "range_cm-1": [454, 661], "kinetic_energy_percent": {"O": 80, "Ti": 19}}], "zero_point_energy_meV_per_atom": 45.6, "vibrational_free_energy_meV_per_atom": {"50 K": 45, "100 K": 42, "200 K": 28, "298 K": 4, "600 K": -109, "1000 K": -317}, "vibrational_entropy_J_per_K_mol_atoms": {"50 K": 2.4, "100 K": 8.3, "200 K": 19.2, "298 K": 27.3, "600 K": 43.5, "1000 K": 55.9}, "isochoric_heat_capacity_J_per_K_mol_atoms": {"50 K": 5.3, "100 K": 12.1, "200 K": 19.0, "298 K": 21.7, "600 K": 24.0, "1000 K": 24.6}, "isochoric_specific_heat_at_298_K_J_per_g_K": 0.284, "mean_on_site_force_constant_N_per_m": {"Ac": 173, "Ti": 175, "As": 120, "O": 147}, "rms_displacement_along_one_axis_at_298_K_Å": {"Ac": 0.064, "Ti": 0.097, "As": 0.071, "O": 0.077}, "rms_displacement_along_one_axis_at_0_K_Å": {"Ac": 0.028, "Ti": 0.049, "As": 0.039, "O": 0.056}, "rms_displacement_by_axis_at_298_K_Å": {"Ac": {"a": 0.062, "b": 0.064, "c": 0.067}, "Ti": {"a": 0.13, "b": 0.06, "c": 0.087}, "As": {"a": 0.067, "b": 0.073, "c": 0.072}, "O": {"a": 0.083, "b": 0.069, "c": 0.079}}}, "ground_state": {"method": "r²SCAN", "program": "dft", "energy_above_hull_meV_per_atom": 0, "magnetic_order": "none"}, "notes_on_the_results": {"notes": ["The zone's boundary is listed only where a wave doubles the cell. The softest mode there has 64% of its kinetic energy on Ti and 29% on Ac, and moves the atoms mostly along a. Ti moves furthest.", "It's calculated as a metal, without LO–TO splitting, so if the real crystal has a gap, the top of each band of modes may be too low.", "The remaining notes are on the crystal's structure and ground state.", "The ground state's bands, in r²SCAN, touch or overlap only slightly, and that functional can close a real gap."]}, "run_times": {"this_property": ["r²SCAN single point (10 atoms, 384 k-points): 63 s on 4 vCPUs (Intel Xeon).", "r²SCAN single point, 47 runs: from 17 s (10 atoms, 384 k-points) to 2.4 min (20 atoms, 192 k-points) on 16 vCPUs, summing to 75 min.", "phonopy, phonon spectrum and thermal properties from given force constants (10 atoms): 2 s on 4 vCPUs (AMD EPYC).", "phonopy, phonon density of states from given force constants (10 atoms): 1 s on 4 vCPUs (AMD EPYC).", "phonopy, phonon dispersion from given force constants (10 atoms): 1 s on 4 vCPUs (AMD EPYC).", "Together these used 20 vCPU-hours."]}}